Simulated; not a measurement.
{"formula": "Cs2TlBiCl6", "space_group": "P2_1/c", "property": "orbital make-up of the electronic states", "method": {"name": "r²SCAN+rVV10, with Löwdin's projections of the states", "program": "our DFT code", "known_error": "In our tests on 61 crystals, our DFT code and VASP agreed within 0.05 eV on a centre and 1 point on a share nine times in ten, but another choice of orbitals often changes a share by 10 to 60% of itself, and typically moves a centre by 0.1 eV, or by 0.3 for an early metal's d and 0.7 for a metal's p."}, "notes": ["Our DFT code projects the states on free atoms' orbitals, made orthogonal by Löwdin's method, and our own script averages over energy, so counts and shares are approximate.", "A shell's centre is the mean energy of the middle 80% of its filled states, over all its element's atoms, and its marks are the means around their 10% and 90% points. Its count includes its share of the bonds, so a formally empty shell has one too.", "Energies are from the valence-band top, and states are counted down to −17 eV. A shell may have gaps between its marks, so its centre is a mean and needn't be a level. Weight in a distant band can pull a mark far out, and the centre too.", "The shares of the highest filled and the lowest empty state are means over any states that are degenerate with them. Those within 0.3 eV can differ, since a flatter band nearby can outweigh that state.", "The rest of the states lies in shells that aren't named, such as most elements' outer s, or in no orbital, as between the atoms. Most metals' empty p shells aren't projected on, so their neighbours' counts and shares take in part of that weight.", "The empty d shell of Cs isn't projected on, so the other atoms' shares take in part of that weight.", "These states are calculated without spin–orbit coupling, which would split Bi 6p, Cs 5p and Tl 6p.", "The remaining notes are on the crystal's structure and ground state.", "Without spin–orbit coupling, the gap in r²SCAN+rVV10 of a compound of Pb, Bi or Po can be far wider than the real one, as it is in PbTe and Bi₂Te₃.", "With spin–orbit coupling a gap in r²SCAN+rVV10 is usually too narrow, so it needn't be nearer the real one than the gap without."], "values": {"filled_shells": {"Cs 5p": {"electrons_per_atom": 6.0, "centre_eV": -7.48, "lower_mark_eV": -7.5, "upper_mark_eV": -7.4}, "Tl 6s": {"electrons_per_atom": 1.9, "centre_eV": -3.68, "lower_mark_eV": -5.4, "upper_mark_eV": -0.8}, "Tl 6p": {"electrons_per_atom": 0.8, "centre_eV": null, "lower_mark_eV": null, "upper_mark_eV": -2.1}, "Bi 6s": {"electrons_per_atom": 2.0, "centre_eV": -9.75, "lower_mark_eV": -13.9, "upper_mark_eV": -2.2}, "Bi 6p": {"electrons_per_atom": 1.8, "centre_eV": null, "lower_mark_eV": null, "upper_mark_eV": -3.3}, "Cl 3p": {"electrons_per_atom": 5.6, "centre_eV": -2.55, "lower_mark_eV": -4.2, "upper_mark_eV": -1.8}}, "shares_within_0.3_eV_of_the_valence_band_top_percent": {"Cl 3p": 62, "Tl 6s": 24, "Bi 6s": 10, "Bi 6p": 1, "Tl 6p": 1, "the rest": 1}, "shares_within_0.3_eV_of_the_conduction_band_bottom_percent": {"Bi 6p": 46, "Tl 6p": 31, "Cl 3p": 10, "the rest": 13}, "shares_of_the_highest_filled_state_percent": {"Cl 3p": 64, "Tl 6s": 25, "Bi 6s": 10, "the rest": 1}, "shares_of_the_lowest_empty_state_percent": {"Bi 6p": 45, "Tl 6p": 35, "Cl 3p": 8, "the rest": 12}}, "structure": {"cell": {"a": 7.528, "b": 8.262, "c": 13.513, "beta": 123.19}, "sites": [["Cs", "4e", 0.2242, 0.073, 0.7527], ["Tl", "2a", 0, 0, 0], ["Bi", "2d", 0.5, 0, 0.5], ["Cl", "4e", 0.1645, 0.1745, 0.4647], ["Cl", "4e", 0.29, 0.7166, 0.4627], ["Cl", "4e", 0.336, 0.0137, 0.265]], "relaxed_in": "r²SCAN+rVV10", "starting_structure": "a calculated one from the Alexandria database"}, "ground_state": {"method": "r²SCAN+rVV10", "program": "our DFT code", "energy_above_hull_meV_per_atom": 16, "magnetic_order": "none"}, "notes_on_the_results": {"notes": ["Part of Tl 6p lies far down, among the s bands, which pull its lower mark down to −15.0 eV, and can pull its centre too, which comes out at −5.93 eV, so neither is given as a value.", "Part of Bi 6p lies far down, among the s bands, which pull its lower mark down to −14.9 eV, and can pull its centre too, which comes out at −5.53 eV, so neither is given as a value.", "The highest energy at which Cs 5p holds most of the states is −7.36 eV, and the next band begins 1.80 eV above that."]}, "run_times": {"this_property": ["Our DFT code, r²SCAN+rVV10 single point with density of states (20 atoms, 36 k-points, 280-point k-mesh for the density of states): 1.7 min on 16 vCPUs (Intel Xeon)."]}}